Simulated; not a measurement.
{"formula": "ScMgRuPt", "space_group": "F-43m", "property": "Mössbauer parameters", "of": {"nucleus": "99Ru"}, "method": {"name": "r²SCAN", "program": "dft", "known_error": "In our tests its isomer shifts missed 11 measured ones by 0.06 mm/s on average, of a range of 1.9."}, "notes": ["The parameters are for atoms at rest. Velocities are for the γ ray of 89.4 keV.", "The isomer shift is against Ru metal, from the density at the nucleus by a straight line that is fitted to the measured shifts of 11 sites. Four of those are complex ions, which we calculated in salts of our own choice.", "The values leave out spin–orbit coupling."], "structure": {"cell": {"a": 6.339}, "sites": [["Sc", "4a", 0, 0, 0], ["Mg", "4b", 0.5, 0.5, 0.5], ["Ru", "4c", 0.25, 0.25, 0.25], ["Pt", "4d", 0.75, 0.75, 0.75]], "relaxed_in": "r²SCAN", "starting_structure": "a calculated one from the Alexandria database"}, "values": {"sites": {"Ru": {"isomer_shift_mm_per_s": -0.43, "quadrupole_coupling_mm_per_s": 0}}}, "ground_state": {"method": "r²SCAN", "program": "dft", "energy_above_hull_meV_per_atom": 70, "magnetic_order": "none"}, "notes_on_the_results": {"notes": ["By Löwdin's projections, Ru's d orbitals hold 7.86 electrons. These counts move charge from anions to cations, so they compare only between sites with like neighbours, and to about 0.03 electron."]}, "run_times": {"this_property": ["r²SCAN single point with electric field gradients, 2 runs (4 atoms): 15 s (18×18×18 k-mesh) and 30 s (25×25×25 k-mesh) on 4 vCPUs (AMD EPYC).", "r²SCAN single point (4 atoms, 15×15×15 k-mesh): 12 s on 4 vCPUs (AMD EPYC).", "Together these used 3.8 vCPU-minutes."]}}